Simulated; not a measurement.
{"formula": "Cu2InAlSeS3", "space_group": "P1", "property": "surface energy and band edges", "of": {"face": "(1 0 0)", "terminations": ["Cu, with S at 0.63 Å and Cu at 1.00 Å beneath it as cut", "S, with In at 0.59 Å beneath it as cut"]}, "method": {"name": "r²SCAN on a slab, with HSE06 for the band edges that are marked so", "program": "dft", "known_error": "In our tests on ten faces, ionisation energies were on average 0.4 eV off in HSE06 and 0.8 in r²SCAN, and up to 1.1 and 1.7 too low (MgO), and seven faces' affinities 0.3 and 0.4 eV off on average, and up to 0.9 and 1.2; the surface energy is untested."}, "notes": ["The cut breaks 6.0 Cu–S (2.29 to 2.32 Å), 3.0 Cu–Se (2.46 Å) and 3.0 In–S (2.48 Å) bonds per nm², for the two new faces together.", "The slab's two sides differ, so its energy and stress are their means, and any pair of numbers is in the order of the terminations.", "The slab is bare and stoichiometric. A learned potential (PET-OMat) chose its cut and starting positions, from which r²SCAN relaxed it, with its middle held. A reconstruction may have been missed.", "The remaining notes are on the crystal's structure and ground state.", "r²SCAN puts Cu's and Ag's filled d levels too high, so such a compound's gap is typically 0.6 to 1.1 eV too narrow, and can close."], "caution": "Some of these results are doubtful; see the notes after them.", "structure": {"cell": {"a": 5.475, "b": 5.48, "c": 6.693, "alpha": 113.85, "beta": 114.16, "gamma": 90.2}, "sites": [["Cu", "1a", 0, 0, 0], ["Cu", "1a", 0.2052, 0.7333, 0.4714], ["In", "1a", 0.7319, 0.26, 0.4843], ["Al", "1a", 0.4743, 0.516, 0.9921], ["Se", "1a", 0.5916, 0.1204, 0.7517], ["S", "1a", 0.1283, 0.6495, 0.753], ["S", "1a", 0.3371, 0.392, 0.2228], ["S", "1a", 0.8527, 0.8568, 0.2224]], "relaxed_in": "r²SCAN", "starting_structure": "a calculated one from the Open Quantum Materials Database", "slab": {"atoms": 40, "thickness_A": 24.5, "surface_cell": {"a": 5.48, "b": 6.69, "gamma": 113.9}}}, "values": {"mean_surface_energy_J_per_m2": 0.5, "ionisation_energy_eV": [5.28, 5.44], "electron_affinity_eV": [4.25, 4.41], "ionisation_energy_hse06_eV": [5.95, 6.07], "electron_affinity_hse06_eV": [4.07, 4.2], "mean_tensile_surface_stress_averaged_over_directions_N_per_m": -0.2, "outer_atoms_move_out_from_slab_middle_A": [{"Cu": -0.86}, {"S": -0.03}]}, "ground_state": {"method": "r²SCAN", "program": "dft", "energy_above_hull_meV_per_atom": 25, "magnetic_order": "none"}, "notes_on_the_results": {"notes": ["Relaxing moves Cu atoms by up to 1.0 Å, so the values are of a face that has rearranged, and may no longer end as it was cut.", "Another cut of this face gives 0.54 J/m², as the mean of its two sides."]}, "run_times": {"this_property": ["The learned potential PET-OMat, first guess at the structure, which DFT may not use (8 atoms): 8 s on 4 vCPUs (Intel Xeon).", "The learned potential PET-OMat, screening and relaxations of candidate slabs, 3 runs (at most 128 atoms): from 55 s (1 face) to 5.6 min (14 faces) on 16 vCPUs, summing to 7.7 min.", "r²SCAN single point, 10 runs (40 atoms, 12 k-points, cell with vacuum): 21 to 41 s each on 16 vCPUs (AMD EPYC), summing to 4.6 min.", "r²SCAN single point, 13 runs: from 14 s (8 atoms, 60 k-points) to 64 s (24 atoms, 12 k-points, cell with vacuum) on 4 vCPUs (AMD EPYC), summing to 8.2 min.", "r²SCAN relaxation in a fixed cell, 10 runs (9 k-points, cell with vacuum, 5 steps): from 22 s (24 atoms) to 47 s (40 atoms) on 16 vCPUs (AMD EPYC), summing to 5.1 min.", "r²SCAN single point with band energies, 5 runs (40 atoms, 12 k-points, bands at 29 k-points, cell with vacuum): 69 to 91 s each on 16 vCPUs (AMD EPYC), summing to 6.3 min.", "r²SCAN single point with band energies, 2 runs (8 atoms, bands at 1 k-point): 14 s (48 k-points) and 22 s (100 k-points) on 4 vCPUs (AMD EPYC).", "HSE06 single point with band energies (8 atoms, 100 k-points, bands at 1 k-point): 38 s on 16 vCPUs (AMD EPYC).", "HSE06 single point, 5 runs (24 atoms, 6 k-points, cell with vacuum): 4.2 to 7.3 min each on 16 vCPUs (AMD EPYC), summing to 27 min.", "Together these used 14 vCPU-hours.", "These runs were for 5 cuts of its faces together."]}}